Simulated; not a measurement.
{"formula": "Ba2ZrSe4", "space_group": "P2_1/m", "property": "orbital make-up of the electronic states", "method": {"name": "r²SCAN+rVV10, with Löwdin's projections of the states", "program": "our DFT code", "known_error": "In our tests on 61 crystals, our DFT code and VASP agreed within 0.05 eV on a centre and 1 point on a share nine times in ten, but another choice of orbitals often changes a share by 10 to 60% of itself, and typically moves a centre by 0.1 eV, or by 0.3 for an early metal's d and 0.7 for a metal's p."}, "notes": ["Our DFT code projects the states on free atoms' orbitals, made orthogonal by Löwdin's method, and our own script averages over energy, so counts and shares are approximate.", "A shell's centre is the mean energy of the middle 80% of its filled states, over all its element's atoms, and its marks are the means around their 10% and 90% points. Its count includes its share of the bonds, so a formally empty shell has one too.", "Energies are from the valence-band top, and states are counted down to −17 eV. A shell may have gaps between its marks, so its centre is a mean and needn't be a level. Weight in a distant band can pull a mark far out, and the centre too.", "The shares of the highest filled and the lowest empty state are means over any states that are degenerate with them. Those within 0.3 eV can differ, since a flatter band nearby can outweigh that state.", "The rest of the states lies in shells that aren't named, such as most elements' outer s, or in no orbital, as between the atoms. Most metals' empty p shells aren't projected on, so their neighbours' counts and shares take in part of that weight.", "The empty d shell of Ba is projected on for the shares, and not for the counts.", "The d shell of Ba is wide enough to take in part of the neighbours' states, so its weight in the filled states can be too high.", "These states are calculated without spin–orbit coupling, which would split Ba 5p and Se 4p.", "The remaining notes are on the crystal's structure and ground state.", "The gap in r²SCAN+rVV10 is typically 20 to 30% too narrow, by our tests."], "caution": "The crystal's structure or ground state is in some doubt; see the notes after the results.", "structure": {"cell": {"a": 7.429, "b": 7.198, "c": 9.171, "beta": 108.77}, "sites": [["Ba", "2e", 0.213, 0.25, 0.0503], ["Ba", "2e", 0.2724, 0.25, 0.5678], ["Zr", "2e", 0.7715, 0.25, 0.2004], ["Se", "2e", 0.572, 0.25, 0.376], ["Se", "2e", 0.5921, 0.25, 0.9168], ["Se", "4f", 0.0061, 0.5118, 0.2648]], "relaxed_in": "r²SCAN+rVV10", "starting_structure": "a calculated one from the Alexandria database"}, "values": {"filled_shells": {"Ba 5p": {"electrons_per_atom": 6.0, "centre_eV": -12.41, "lower_mark_eV": -12.9, "upper_mark_eV": -11.4}, "Zr 4d": {"electrons_per_atom": 2.8, "centre_eV": null, "lower_mark_eV": null, "upper_mark_eV": -1.0}, "Se 4p": {"electrons_per_atom": 5.0, "centre_eV": -1.47, "lower_mark_eV": -2.5, "upper_mark_eV": -0.5}}, "shares_within_0.3_eV_of_the_valence_band_top_percent": {"Se 4p": 87, "Ba 5d": 6, "Zr 4d": 5, "the rest": 3}, "shares_within_0.3_eV_of_the_conduction_band_bottom_percent": {"Ba 5d": 44, "Zr 4d": 38, "Se 4p": 10, "the rest": 8}, "shares_of_the_highest_filled_state_percent": {"Se 4p": 93, "Zr 4d": 3, "Ba 5d": 2, "the rest": 2}, "shares_of_the_lowest_empty_state_percent": {"Ba 5d": 58, "Zr 4d": 27, "Se 4p": 7, "the rest": 9}}, "ground_state": {"method": "r²SCAN+rVV10", "program": "our DFT code", "energy_above_hull_meV_per_atom": 96, "magnetic_order": "none"}, "notes_on_the_results": {"notes": ["Part of Zr 4d lies far down, among the s bands, which pull its lower mark down to −7.5 eV, and can pull its centre too, which comes out at −1.94 eV, so neither is given as a value.", "The highest energy at which Ba 5p holds most of the states is −12.22 eV, and the next band begins 0.20 eV above that.", "The remaining notes are on the crystal's structure and ground state.", "Another structure of this formula, one built by analogy with a form of Ba₂ZrS₄, in space group I4/mmm, lies 49 meV per atom below the crystal."]}, "run_times": {"this_property": ["Our DFT code, r²SCAN+rVV10 single point with density of states, 2 runs (14 atoms, 48 k-points, 448-point k-mesh for the density of states): 60 to 62 s each on 16 vCPUs (AMD EPYC).", "Of these, the runs added for the analysis of the shells (methods run: r²SCAN+rVV10) used 16 vCPU-minutes.", "Of these, the runs added for the analysis of the band edges (methods run: r²SCAN+rVV10) used 17 vCPU-minutes.", "A calculation may also rest on runs that weren't added for it."]}}